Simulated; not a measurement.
{"formula": "YAg7Al5", "space_group": "Imm2", "property": "optical response and colour of a metal", "method": {"name": "r²SCAN", "program": "dft", "known_error": "In our tests on 21 metals, its reflectance near 633 nm missed the measured one by 4 percentage points in the median, but by 19 to 28 in copper, TiN and AuAl₂, and in an earlier test by 38 in VN."}, "notes": ["The spectrum is that of independent particles, without local fields or spin–orbit coupling. The free electrons' damping isn't calculated, but taken as 0.1 eV. The transitions between bands are smeared by 0.1 eV, and their lifetimes, which would smooth peaks and dips, are left out.", "A reflectance is a flat surface's at normal incidence, and the colour is that of its mirror reflection in daylight. They and ε are means over polarisations. The film is free-standing and has that mean ε, and the sunlight is AM1.5G. The sphere is far smaller than the wavelength, and a value for a range is a mean over photon energy.", "r²SCAN puts the filled d bands of Ag too high, so any transitions from them begin too low, in a true metal by some tenths of an eV.", "The lowest plasmon is taken as the first energy at which ε₁ rises through zero with an ε₂ under 2, or under 5 if that zero is sharp. The strongest peak of energy loss can lie far higher. Over 8 eV ε₁ often grazes zero, so the plasmon can be many eV wide, and another zero could have counted. Its energy hasn't been tested against measurement."], "values": {"unscreened_plasma_energy_of_free_electrons_eV": 4.05, "least_unscreened_plasma_energy_over_polarisations_eV": 3.89, "polarisation_of_plasmon_and_onset": "none, as they are those of the mean ε", "lowest_plasmon_eV": 11.61, "interband_onset_eV": null, "reflectance_percent": {"450 nm": 60, "550 nm": 61, "633 nm": 61, "650 nm": 61}, "permittivity_at_633_nm": {"ε1": -5.8, "ε2": 24}, "interband_ε2": {"0.5 eV": 68, "0.75 eV": 64, "1 eV": 54, "1.25 eV": 40, "1.5 eV": 28, "2 eV": 23, "3 eV": 13, "5 eV": 4.8}, "plasmonic_quality_−ε1/ε2_at_633_nm": 0.24, "colour_CIELAB": {"L*": 83, "a*": 0, "b*": 1, "C*": 1}, "sunlight_absorbed_by_an_opaque_piece_percent": 34, "daylight_through_a_10_nm_film_percent": 20, "width_of_hyperbolic_range_eV": 0.0, "absorption_of_a_small_sphere_in_water_um2_per_um3": {"400 to 700 nm": 14, "700 to 1350 nm": 4.1}, "mean_interband_ε2_from_800_to_2500_nm": 51}, "structure": {"cell": {"a": 5.354, "b": 9.263, "c": 9.129}, "sites": [["Y", "2a", 0, 0, 0], ["Ag", "2a", 0, 0, 0.3362], ["Ag", "2a", 0, 0, 0.6521], ["Ag", "2b", 0, 0.5, 0.2781], ["Ag", "4d", 0, 0.2939, 0.5061], ["Ag", "4d", 0, 0.3446, 0.9951], ["Al", "2b", 0, 0.5, 0.7237], ["Al", "8e", 0.2488, 0.2547, 0.252]], "relaxed_in": "r²SCAN", "starting_structure": "a calculated one from the Open Quantum Materials Database"}, "ground_state": {"method": "r²SCAN", "program": "dft", "energy_above_hull_meV_per_atom": 0, "magnetic_order": "none"}, "notes_on_the_results": {"notes": ["The free electrons' plasma energy is 4.05 eV (4.3 along a, 4.0 along b and 3.9 along c). With the transitions between bands, the lowest plasmon lies at 11.61 eV, where the mean ε₁ rises through zero and ε₂, with the free electrons' part, is 1.4.", "The mean ε₂ of the transitions between bands is already over 1 at 0.3 eV, the lowest energy that is looked at, so no onset is given. A clear window, in which it stays under 1 just above the plasmon, is looked for only where the plasmon lies under 5 eV.", "At 633 nm, depending on the polarisation, it reflects 62% along a, 62% along b and 60% along c, a contrast of 3 points by the unrounded values.", "The absorption of a small sphere of it in water has no strong, clear peak between 0.5 and 5 eV, but rises to 111 μm² per μm³ by 5 eV. The sphere's plasmon needs ε₁ near −3.5 and a small ε₂.", "From 0.65 eV to 0.80 eV, ε₁ is negative for one polarisation and positive for another. But to count as hyperbolic it has to be larger in size than ε₂ in both, and no such range is 0.05 eV wide. Within that stretch it comes nearest at 0.72 eV, where ε is −13 + 66i along a, −4.9 + 71i along b and 1.7 + 68i along c."]}, "run_times": {"this_property": ["r²SCAN single point with independent-particle optics (13 atoms, 256 k-points, 128-point k-mesh for the optics, 154 bands, k·p interpolation between the k-points): 2.5 min on 4 vCPUs (AMD EPYC)."]}}